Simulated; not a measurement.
{"property": "core-level binding energies and their shifts (XPS)", "surface": "Si₀.₅Ge₀.₅(100)-(2×1), with one Cl on each dimer atom", "species": "C2H4 (ethylene), after a reaction on the surface. 1 of its C is bonded to 1 Ge of the surface; 1 of its C is bonded to 1 Si of the surface. It has gone into one of the slab's bonds. Within the slab 1 Ge–Si bond opened.", "structure_from": "r²SCAN+rVV10 in our DFT code relaxed it, after a search with a learned potential. That search was for the whole adsorbate and met this product on the way, so other products may lie lower, and the barrier to it wasn't calculated. In that functional it lies at -0.75 eV from the clean slab and the free adsorbate.", "series": ["Core levels of the products of the adsorption of C2H4 on the Cl-ended (100) faces of Si and Ge, changing the share of Ge", "Core levels of the products of the adsorption of C2H4 on Si₀.₅Ge₀.₅(100), changing how the surface is ended"], "slab": "The slab was cut from the bulk crystal, with 7 atomic layers and an H-capped back. The lowest 2 layers and their H are held. Here its cell has 28 Si, 28 Ge, 20 H, 8 Cl and 2 C in all, on 1.22 nm², which makes 0.82 of the added species per nm². The alloy is one random arrangement, with each layer half Ge and every dimer Si–Ge, whereas Ge gathers at a real face.", "definition": "A binding energy is the energy that takes one electron out of that atom's core shell, with the other electrons relaxed and the nuclei held, as in the main line of an X-ray photoelectron spectrum (XPS). It counts from the clean face's vacuum level, with the substrate's own lines held where they are on the clean face, as spectra are aligned in practice. A measured spectrum counts from the sample's Fermi level, and so lies several eV lower, so it's the distances between the lines here, the substrate's included, that compare with one. A shift is this line less the other, so that a positive one is a higher binding energy. Its initial-state part is the change in the depth of the shell's Kohn–Sham level without a hole, and its final-state part is the rest, which is negative where the hole is better screened. Satellites, multiplets and vibrations are left out.", "method": "Plane-wave PAW DFT in VASP 6.6.1, in r²SCAN, HSE06 and PBEsol, all on that one structure, with a cutoff of 450 eV, real-space projectors, Gaussian smearing of 0.05 eV, a shifted 2×2 mesh, and the Coulomb kernel cut off across the vacuum. The PAW files are Si_GW, Ge_d, H, Cl_GW and C. Each energy is the difference of two self-consistent total energies, with and without the hole (ΔSCF). The hole is spherical and has no spin, and the rest of the core is frozen. The runs have no spin. The electron leaves the slab. Our own classical correction turns the thin slab, with a hole in every cell, into a thick solid with one hole. It treats the hole as a charge in a layered dielectric (after Komsa and Pasquarello, Phys. Rev. Lett. 110, 095505, 2013), whose permittivity is the slab's own answer to a field in r²SCAN. With a hole the bands' fillings are held, with few or no empty bands, so VASP's warnings of too few bands and of their order are expected. The energy is minimised until a step gains under 3 meV, or for at most 16 steps (twice, if those still gain over 30), in PBEsol from the ground state's orbitals, and then in each other functional from the last one's. That aims at the state which grows out of the ground state, though where the hole pulls an empty level down, electrons can drift into it. Ge's 3d shell is in the valence, so a hole in its 3p shell stands in for one in 3d. HSE06 took one point of that mesh, plus r²SCAN's change from there to the whole mesh. Charges are Bader's, from critic2, and count the hole's own. They're only a rough guide to a shift, since a hole makes its atom's basin swell, and the border between two atoms of one element moves easily. So a species' gain of Bader electrons overstates what the hole draws from the slab, most of all where its atom is bonded to the surface. A bond here is a distance within about 0.4 Å of the sum of two covalent radii.", "scale": "The calculation gives only differences, so each functional is made to match one measured line of each element, which no shift depends on: C 1s at 290.84 eV in CH4 gas (as given by Wang and Chong, 2025); Ge 3d5/2 at 36.85 eV in GeH4 gas (our estimate from the unresolved doublet's 36.9 eV in Perry and Jolly, 1973, on a later calibration); Si 2p3/2 at 107.1 eV in SiH4 gas (our estimate from the 107.3 eV that Ozaki et al., 2016 give for Si 2p, which we take for the doublet's centre).", "known_errors": "Our lab check was on bare and ended faces of Si, Ge, diamond and SiC, small organic molecules on Si and Ge, and bare III–V faces. r²SCAN missed 31 measured shifts between two lines of one element in one sample by 0.12 eV on average, or 25% of their mean size (HSE06 by 0.12 eV and PBEsol by 0.14 eV), and by 0.6 at most, and had the right sign in 24 of the 25 of 0.2 eV or more. It missed 6 distances between lines of unlike elements by 0.17 eV on average, or 0.06% (HSE06 by 0.16 eV and PBEsol by 0.24 eV), and by 0.3 at most. In a change of those from one species or surface to another it missed by 0.23 eV, or 25% of the changes' mean size. That met our own marks. On the molecules by which we chose the PAW files, r²SCAN's shifts differed on average from those of all-electron PySCF, whose whole core relaxes, by 0.05 eV for C (1%; 10 molecules; 0.03 eV in the final-state part alone), 0.04 eV for Ge (1%; 5 molecules; 0.10 eV in the final-state part alone) and 0.18 eV for Si (7%; 6 molecules; 0.11 eV in the final-state part alone). In tests on a few insulators and semiconductors, a line moved by 0.03 eV on average and 0.16 at most with the holes twice as far apart, at the same coverage (21 holes, in PBEsol); by 0.03 eV on average and 0.10 at most with a thicker slab (9 holes, in PBEsol); by 0.01 eV on average and 0.08 at most with a finer k-mesh (15 holes, in PBEsol); by 0.03 eV on average and 0.13 at most with a cutoff of 600 eV and exact projectors (9 holes, in r²SCAN). Between our thin slabs of one compound, the distance of the substrate's own lines from each other varies by up to about 0.4 eV (0.7 in SrTiO₃). No shift of a surface species from a free molecule was checked against measurements, and such a one also has the error of the face's vacuum level. The lines are for this coverage, and include the field of the species in the other cells. In three PBEsol tests outside metals, a quarter of the coverage moved a line by 0.14 to 0.37 eV, or 14 to 27% of the species' change to the vacuum level. A line also depends on its structure: bonds 0.02 Å shorter moved one molecule's Hf 4f by 0.22 eV.", "substrate": {"about": "Its own lines are of a hole on one atom near the clean slab's middle, which is only 6 Å under its outermost atoms, moved by their initial-state shifts to the mean of that element's atoms there.", "binding_energy_eV": {"Si 2p3/2": {"r²SCAN": 105.31, "HSE06": 105.43, "PBEsol": 105.36}, "Ge 3d5/2": {"r²SCAN": 34.98, "HSE06": 35.11, "PBEsol": 34.96}}, "standard_deviation_of_those_atoms'_levels_in_r²SCAN_eV": {"Si": 0.14, "Ge": 0.1}, "electronic_permittivity_in_the_slab's_middle_in_r²SCAN": 12.4, "change_of_the_vacuum_level_from_the_clean_face's_in_r²SCAN_eV": -0.35}, "lines": [{"line": "C 1s", "atom": "C1", "which_is": "C in C2H4, bonded to 2 H and C, and to Si of the surface", "atoms_like_it_with_itself": 1, "bond_lengths_ang": {"H": [1.1, 1.1], "C": [1.51], "surface Si": [1.88]}, "height_over_the_clean_face's_outermost_heavy_atom_ang": -0.4, "binding_energy_eV": {"r²SCAN": 289.66, "HSE06": 289.72, "PBEsol": 289.66}, "shifts": [{"from": "free C2H4's C bonded to 2 H and C", "eV": {"r²SCAN": -1.18, "HSE06": -1.13, "PBEsol": -1.27}, "initial-state_part_in_r²SCAN_eV": 1.33, "final-state_part_in_r²SCAN_eV": -2.51}], "in_r²SCAN": {"bader_charge_without_and_with_the_hole_e": [-0.68, -1.39], "species'_gain_of_bader_electrons_with_the_hole": 0.45, "correction_for_the_hole's_images_already_included_eV": 2.56}}, {"line": "C 1s", "atom": "C2", "which_is": "C in C2H4, bonded to 2 H and C, and to Ge of the surface", "atoms_like_it_with_itself": 1, "bond_lengths_ang": {"H": [1.09, 1.09], "C": [1.51], "surface Ge": [1.96]}, "height_over_the_clean_face's_outermost_heavy_atom_ang": -0.4, "binding_energy_eV": {"r²SCAN": 289.72, "HSE06": 289.78, "PBEsol": 289.72}, "shifts": [{"from": "free C2H4's C bonded to 2 H and C", "eV": {"r²SCAN": -1.12, "HSE06": -1.07, "PBEsol": -1.21}, "initial-state_part_in_r²SCAN_eV": 1.6, "final-state_part_in_r²SCAN_eV": -2.72}], "in_r²SCAN": {"bader_charge_without_and_with_the_hole_e": [-0.31, -1.19], "species'_gain_of_bader_electrons_with_the_hole": 0.59, "correction_for_the_hole's_images_already_included_eV": 2.54}}, {"line": "Ge 3d5/2", "atom": "Ge3", "which_is": "surface Ge bonded to Cl, Si and Ge, and to C of the species", "atoms_like_it_with_itself": 1, "bond_lengths_ang": {"Cl": [2.17], "Si": [2.4], "Ge": [2.41], "species C": [1.96]}, "height_over_the_clean_face's_outermost_heavy_atom_ang": -2.0, "binding_energy_eV": {"r²SCAN": 35.61, "HSE06": 35.73, "PBEsol": 35.53}, "shifts": [{"from": "the substrate's own line", "eV": {"r²SCAN": 0.63, "HSE06": 0.62, "PBEsol": 0.57}, "initial-state_part_in_r²SCAN_eV": 0.27, "final-state_part_in_r²SCAN_eV": 0.36}], "in_r²SCAN": {"bader_charge_without_and_with_the_hole_e": [0.67, 0.36], "correction_for_the_hole's_images_already_included_eV": 2.4}}, {"line": "Si 2p3/2", "atom": "Si4", "which_is": "surface Si bonded to Cl and 2 Si, and to C of the species", "atoms_like_it_with_itself": 1, "bond_lengths_ang": {"Cl": [2.05], "Si": [2.35, 2.36], "species C": [1.88]}, "height_over_the_clean_face's_outermost_heavy_atom_ang": -2.0, "binding_energy_eV": {"r²SCAN": 106.07, "HSE06": 106.19, "PBEsol": 106.02}, "shifts": [{"from": "the substrate's own line", "eV": {"r²SCAN": 0.76, "HSE06": 0.75, "PBEsol": 0.65}, "initial-state_part_in_r²SCAN_eV": 0.24, "final-state_part_in_r²SCAN_eV": 0.52}], "in_r²SCAN": {"bader_charge_without_and_with_the_hole_e": [1.47, 0.16], "correction_for_the_hole's_images_already_included_eV": 2.4}}], "agreement_of_the_functionals": {"shifts_whose_sign_they_agree_on": 4, "shifts_whose_sign_they_disagree_on": 0, "their_mean_span": "0.11 eV, or 12% of the shifts' mean size"}, "clean_face's_top_atoms'_binding_energies_in_r²SCAN_eV": ["Si bonded to Cl and 3 Ge, 2.0 Å deep: 106.12", "Ge bonded to Cl, 2 Ge and Si, 2.0 Å deep: 35.53", "Si bonded to Cl, Si and 2 Ge, 2.1 Å deep: 106.08", "Ge bonded to Cl, 2 Si and Ge, 2.1 Å deep: 35.53", "Ge bonded to Cl and 3 Si, 2.1 Å deep: 35.52", "Si bonded to Cl, 2 Si and Ge, 2.1 Å deep: 106.07"], "structure": {"about": "In Å, with z along the outward normal. The atoms with lines are numbered, and the rest of the species and the slab's nearest atoms follow.", "cell_ang": [[11.067, 0.0, 0.0], [0.0, 11.067, 0.0], [0.0, 0.0, 22.0]], "atoms": ["C1 0.00 0.00 0.00", "C2 0.69 -1.34 0.03", "Ge3 1.60 -1.97 -1.59", "Si4 -0.85 0.64 -1.55", "H -0.02 -2.15 0.25", "H 1.46 -1.38 0.80", "H 0.69 0.80 0.27", "H -0.79 0.03 0.76", "Cl -2.04 2.07 -0.68", "Cl 2.90 -3.39 -0.59", "Si 0.46 1.97 -2.97", "Si -2.27 -0.75 -2.84", "Si 3.09 -0.64 -2.92", "Ge 0.26 -3.47 -2.91", "Cl 1.68 3.34 0.40", "Cl -1.01 -4.86 0.32", "Ge 2.27 2.86 -1.64", "Si -1.52 -4.38 -1.61", "Cl 4.35 0.46 0.31", "Cl -3.63 -1.95 0.38"]}, "run_times": ["the ground state of a slab in VASP, in PBEsol and then r²SCAN, with its answer to a field (86 atoms): 1,025 s on 16 vCPUs (AMD EPYC).", "the ground state of a slab in VASP, in PBEsol and then r²SCAN and then HSE06 (86 atoms): 1,678 s on 16 vCPUs (AMD EPYC).", "a core hole of a slab in VASP, in PBEsol and then r²SCAN, 4 runs (86 atoms): 492 to 662 s each on 16 vCPUs (AMD EPYC, Intel Xeon).", "a core hole of a slab in VASP, in PBEsol and then r²SCAN and then HSE06, 4 runs (86 atoms): 737 to 996 s each on 16 vCPUs (AMD EPYC, Intel Xeon)."]}